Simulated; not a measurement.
{"formula": "InWO4", "space_group": "Cmmm", "property": "quasiparticle band gap", "method": {"name": "G₀W₀ from r²SCAN, without phonons or spin–orbit coupling", "program": "VASP 6.6.1", "known_error": "We have no test on such magnets, and in our tests on 16 magnetic insulators of 3d metals, G₀W₀ from r²SCAN missed the measured gap, mostly an optical one, by 0.35 eV on average and by 1.1 at worst, and was usually too narrow."}, "notes": ["The d orbitals of W are filled as in the ground state, but neither r²SCAN nor G₀W₀ has a U.", "The least direct gap is taken within one spin.", "VASP gives the quasiparticle levels, in the ground state's magnetic order, and our own scripts extrapolate them in k-points and basis and interpolate them between k-points.", "Coordinates of k are in the reciprocal axes of the conventional cell.", "The remaining notes are on the crystal's structure and ground state.", "The gap in r²SCAN+U may be too narrow, but a U on Mo or W can also open a gap in a crystal that is really a metal.", "The magnetic orders were compared without spin–orbit coupling, which is strong on W, and can change which is lowest.", "r²SCAN+U can choose the wrong magnetic order, or give one to a crystal that really has none.", "A U can give moments to a compound with one d electron that really has none, as it does the metal SrVO₃, and VO₂, whose ions really pair."], "caution": "Some of these results are doubtful; see the notes after them.", "values": {"band_gap_eV": 1.62, "gap_type": "between opposite spins", "valence_top_at": "near k = (0.02, 0.98, 0.25)", "conduction_bottom_at": "Γ", "least_direct_gap_eV": 2.04, "least_direct_gap_at": "near k = (0.7, 0.03, 0.25)", "numerical_error_eV": 0.13, "band_gap_with_spin_orbit_eV": null, "band_gap_in_r²SCAN_eV": 0.78, "distance_between_the_two_spins'_valence_tops_eV": 2.65, "distance_between_the_two_spins'_conduction_bottoms_eV": 0.2, "quasiparticle_weight_at_valence_top": 0.75, "quasiparticle_weight_at_conduction_bottom": 0.78}, "structure": {"cell": {"a": 6.641, "b": 6.765, "c": 3.235}, "sites": [["In", "2a", 0, 0, 0], ["W", "2c", 0.5, 0, 0.5], ["O", "4h", 0.2141, 0, 0.5], ["O", "4i", 0, 0.318, 0]], "relaxed_in": "r²SCAN+U (U = 3 eV on W)", "starting_structure": "a calculated one, made by putting other elements into a structure from the Materials Project or the Crystallography Open Database and relaxing it with the learned potential PET-OMat"}, "ground_state": {"method": "r²SCAN+U", "program": "our DFT code", "energy_above_hull_meV_per_atom": 0, "band_gap_eV": 2.06, "band_gap_with_spin_orbit_eV": 2.05, "magnetic_order": "ferromagnetic", "kind_of_order_is_decided_in_this_method": false}, "notes_on_the_results": {"notes": ["The valence top is in the majority spin, and the conduction bottom in the other.", "In r²SCAN+U the conduction-band bottom lies elsewhere, at a point near k = (0.57, 0, 0.18).", "The valence top of the majority spin lies 2.65 eV above the other spin's, and the conduction bottom of the minority spin lies 0.20 eV below the other spin's. The two bottoms lie 0.34 eV apart in r²SCAN+U (with the other spin's lower) and 0.04 eV apart in r²SCAN.", "By their charge within the atoms' spheres, at the nearest k-points that were calculated, the states at the top are 62% W d and 19% O p, and those at the bottom 54% W d. Those at the other spin's bottom are 56% W d and 17% O p. In these runs r²SCAN's own gap is 0.78 eV. The electrons' permittivity ε∞, in the RPA on r²SCAN's orbitals, is 5.1 on the finest mesh, and 5.8 on the one before. The quasiparticles' weights Z are 0.75 at the top and 0.78 at the bottom.", "Convergence: meshes of 8 and 16 k-points, with the screening and the empty bands cut off at 100 eV, put the two edge states 1.54 eV apart. Extrapolating the mesh changes that by −0.03 eV, and extrapolating the basis by +0.11 eV. These steps are numerical, and only their sum is G₀W₀'s gap. The basis's effect was found on a coarse mesh, with cutoffs of up to 400 eV, and carried to these states by a fit on their orbitals. The gap's numerical error is about ±0.13 eV, mostly from interpolating between the mesh's k-points. The error of the conduction bottoms' distance is about ±0.06 eV.", "With spin–orbit coupling and the spins along c, the gap is 1.58 eV and the two spins' conduction bottoms lie 0.21 eV apart. The shifts are those of like states in self-consistent r²SCAN+U, at the edges' k-points and others near them in energy. That run has a U of 4 eV, starts from the collinear filling of the d orbitals, and tries no other. These values with the coupling are unsure, since on W the coupling may be strong enough to reorder a shell or to bring another level to the gap, which such shifts would miss.", "Spin–orbit coupling on W could move the gap by tenths of an eV or more, either way. Spin–orbit coupling on In can narrow the gap by tenths of an eV or more where its p or d states form a band edge, above all a degenerate one.", "The remaining notes are on the crystal's structure and ground state.", "The magnetic order is undecided, since the lowest states are too close to rank with confidence.", "The gap depends on the order: in r²SCAN+U and on the same k-points, another state, with opposed spins and no net moment, has a gap that is 0.12 eV wider.", "A U works against bonds between atoms of Mo or W, and favours moments in their place. In this crystal, atoms of Mo or W have moments, and their polyhedra share edges or faces. Not all such neighbours really bond. But if these do, their moments, their couplings and the gap may be false, and a form with shorter bonds may be more stable. An oxide may also seem much more stable than it is: of 36 with such moments, the U lowered the energy above the hull in 28, and by over 100 meV per atom in 11."]}, "run_times": {"this_property": ["Our DFT code, r²SCAN+U single point with band energies (6 atoms, 512 k-points, bands at 3 k-points, spin-polarised): 11 s on 4 vCPUs (AMD EPYC)."]}}